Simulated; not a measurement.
{"formula": "C17H6F4I2N2O", "space_group": "P-1", "property": "relaxed structure and formation energy", "method": {"name": "r²SCAN+rVV10", "program": "dft", "known_error": "On molecular and organic crystals with hydrogen in our tests, none with a Hubbard U, it put 14 formation energies 0.1 eV per atom below their measured enthalpies, and made volumes 5% too small, on average. Its competing phases and elements may have used any of our builds. Put on one zero, their energies agreed within 0.13 meV per atom in nine of ten, but about one magnetic run in fifty ended in another state."}, "notes": ["The values with spin–orbit coupling rest on a further run, with no atom moved. All the others leave it out.", "The hull is built from a list of measured and predicted phases of these elements, in the same method. Most of those were relaxed by a learned potential and then loosely by DFT, which in a few left the potential's cell as it was.", "The cohesive energy is relative to free atoms, and not to free molecules.", "An organic compound can lie far above the hull and still keep, since its bonds change only over high barriers.", "The groups are judged by their atoms' distances, and leave out bonds to metals.", "A label such as C1 counts that element's sites, in the structure's order.", "The formation energy is relative to graphite, H₂ molecules, O₂ molecules, N₂ molecules, solid I₂ and F₂ molecules.", "Our list of phases has no other structure of this formula, so none was compared."], "caution": "Some of these results are doubtful; see the notes after them.", "values": {"formation_energy_eV_per_atom": -0.19, "energy_above_hull_meV_per_atom": 361, "cohesive_energy_eV_per_atom": 5.31, "band_gap_eV": 1.99, "gap_is_direct": false, "least_direct_gap_eV": 2.07, "density_g_per_cm3": 2.41, "volume_Å3_per_atom": 12.57, "magnetic_order": "none", "formation_energy_with_spin_orbit_eV_per_atom": -0.189, "band_gap_with_spin_orbit_eV": 1.93, "least_direct_gap_with_spin_orbit_eV": 2.0, "covalent_groups_of_non_metals_per_formula_unit": {"C11H6N2O": 1, "C6F4I2": 1}, "dimensions_of_bonding": 0, "is_polar": false, "nearest_neighbours_Å": {"C–H": 1.08, "C–O": 1.22, "C–N": 1.32, "C–F": 1.33, "C–C": 1.38, "C–I": 2.08}, "neighbours": {"C1, C3, C10 and C11": "1 H at 1.08 to 1.09 Å and 2 C at 1.38 to 1.39 Å (C–C–C 116 to 120°)", "C2, C9, C12 and C17": "1 F at 1.33 to 1.34 Å and 2 C at 1.39 Å", "C4 and C5": "1 N at 1.32 Å and 2 C at 1.40 to 1.48 Å", "C6 and C8": "3 C at 1.38 to 1.49 Å", "C7 and C13": "2 C at 1.39 Å (118° apart) and 1 I at 2.08 to 2.09 Å", "C14 and C15": "1 H at 1.08 to 1.09 Å, 1 N at 1.34 to 1.35 Å and 1 C at 1.39 Å (N–C–C 124°)", "C16": "1 O at 1.22 Å and 2 C at 1.49 Å", "H1, H2, H3, H4, H5 and H6": "1 C at 1.08 to 1.09 Å", "O": "1 C at 1.22 Å", "N1 and N2": "2 C at 1.32 to 1.35 Å (115 to 116° apart)", "I1 and I2": "1 C at 2.08 to 2.09 Å", "F1, F2, F3 and F4": "1 C at 1.33 to 1.34 Å"}, "lowest_mixture_of_other_formulas": [{"formula": "C", "share_of_atoms": 0.511}, {"formula": "NH4(HF)3F", "space_group": "R3c", "share_of_atoms": 0.321, "formation_energy_eV_per_atom": -1.365, "structure_is_from": "the Materials Project"}, {"formula": "I2", "share_of_atoms": 0.062}, {"formula": "CO2", "space_group": "Pa-3", "share_of_atoms": 0.047, "formation_energy_eV_per_atom": -1.384, "structure_is_from": "the Materials Project"}, {"formula": "N2", "space_group": "P4_2/mnm", "share_of_atoms": 0.036, "formation_energy_eV_per_atom": -0.047, "structure_is_from": "the Materials Project"}, {"formula": "CF4", "space_group": "C2/c", "share_of_atoms": 0.022, "formation_energy_eV_per_atom": -2.036, "structure_is_from": "the Materials Project"}], "energy_above_that_mixture_meV_per_atom": 361}, "structure": {"cell": {"a": 4.947, "b": 12.34, "c": 14.075, "alpha": 108.39, "beta": 91.13, "gamma": 98.54}, "sites": [["C", "2i", 0.0323, 0.0157, 0.1764], ["C", "2i", 0.0338, 0.8401, 0.4427], ["C", "2i", 0.0367, 0.4881, 0.8335], ["C", "2i", 0.0993, 0.8002, 0.0651], ["C", "2i", 0.101, 0.6852, 0.9902], ["C", "2i", 0.1045, 0.3329, 0.0858], ["C", "2i", 0.1104, 0.7341, 0.5559], ["C", "2i", 0.1072, 0.1491, 0.9656], ["C", "2i", 0.1152, 0.3478, 0.4925], ["C", "2i", 0.1389, 0.4335, 0.1668], ["C", "2i", 0.1444, 0.039, 0.9092], ["C", "2i", 0.183, 0.8281, 0.5221], ["C", "2i", 0.1894, 0.2421, 0.6067], ["C", "2i", 0.229, 0.958, 0.2015], ["C", "2i", 0.2347, 0.5142, 0.9127], ["C", "2i", 0.2455, 0.2303, 0.0619], ["C", "2i", 0.2612, 0.3358, 0.5728], ["H", "2i", 0.0186, 0.1025, 0.2239], ["H", "2i", 0.0197, 0.4067, 0.7732], ["H", "2i", 0.2939, 0.4508, 0.2276], ["H", "2i", 0.3017, -0.0034, 0.9304], ["H", "2i", 0.3655, 0.9993, 0.2686], ["H", "2i", 0.3725, 0.4534, 0.9132], ["O", "2i", 0.4312, 0.2135, 0.1109], ["N", "2i", 0.265, 0.8507, 0.147], ["N", "2i", 0.2707, 0.6123, 0.9916], ["I", "2i", 0.3194, 0.7229, 0.6814], ["I", "2i", 0.4126, 0.222, 0.7263], ["F", "2i", 0.1094, 0.9332, 0.4145], ["F", "2i", 0.1989, 0.4378, 0.4614], ["F", "2i", 0.3979, 0.9094, 0.5658], ["F", "2i", 0.4778, 0.4165, 0.6166]], "relaxed_in": "r²SCAN+rVV10", "before_relaxation": {"source": "a measured one from the Crystallography Open Database", "space_group": "P-1", "cell": {"a": 4.938, "b": 12.685, "c": 14.696, "alpha": 108.04, "beta": 93, "gamma": 97.95}, "sites": [["C", "2i", 0.0215, 0.0019, 0.1724], ["C", "2i", 0.0318, 0.835, 0.4453], ["C", "2i", 0.035, 0.4993, 0.8367], ["C", "2i", 0.0954, 0.7977, 0.0635], ["C", "2i", 0.0979, 0.6864, 0.9886], ["C", "2i", 0.1007, 0.3277, 0.0863], ["C", "2i", 0.1073, 0.7389, 0.5588], ["C", "2i", 0.1084, 0.1521, 0.9685], ["C", "2i", 0.1146, 0.3423, 0.4903], ["C", "2i", 0.1342, 0.4235, 0.165], ["C", "2i", 0.1483, 0.0457, 0.9123], ["C", "2i", 0.1772, 0.8274, 0.5246], ["C", "2i", 0.186, 0.2464, 0.6047], ["C", "2i", 0.2152, 0.9447, 0.1985], ["C", "2i", 0.2271, 0.5201, 0.9141], ["C", "2i", 0.2412, 0.2277, 0.0633], ["C", "2i", 0.2542, 0.3348, 0.57], ["H", "2i", 0.0057, 0.0733, 0.2123], ["H", "2i", 0.0195, 0.433, 0.7855], ["H", "2i", 0.2645, 0.4355, 0.2167], ["H", "2i", 0.2813, 0.0091, 0.9308], ["H", "2i", 0.324, 0.9794, 0.2565], ["H", "2i", 0.3378, 0.466, 0.9127], ["O", "2i", 0.4243, 0.2091, 0.1119], ["N", "2i", 0.2559, 0.842, 0.1451], ["N", "2i", 0.2661, 0.6142, 0.9927], ["I", "2i", 0.3151, 0.7319, 0.6832], ["I", "2i", 0.4073, 0.2319, 0.7242], ["F", "2i", 0.1061, 0.9248, 0.4161], ["F", "2i", 0.1927, 0.43, 0.4594], ["F", "2i", 0.3875, 0.9093, 0.5694], ["F", "2i", 0.4681, 0.4162, 0.6153]]}}, "measured": ["Measured at an unlisted temperature: a = 4.938 Å, b = 12.685 Å, c = 14.696 Å, α = 108.04°, β = 93.00° and γ = 97.95° (Ji et al., Crystal Growth & Design, 2011; COD 4501001). The relaxed volume is 6.7% smaller. In the measured cell, the relaxed fractional coordinates put every atom but H within 0.17 Å of its measured place, and every H within 0.36 Å. A measured place of H is often rough, above all where it was found with X-rays, which hardly see H and put it too near the atom that it is bonded to."], "notes_on_the_results": {"notes": ["DFT reaches this structure both by itself and after a learned potential has taken the relaxation's first steps. No distortion of lower symmetry was looked for, except any that an order of spins or orbitals brings, so the crystal may be unstable against one.", "Its volume ends 7% smaller than in the measured structure from which it began. The calculation leaves out thermal and zero-point expansion.", "The strongest bonds, judged by their lengths, form separate C₁₁H₆ON₂ and C₆I₂F₄ groups, and the shortest contact between those is H–F at 2.42 Å. Between atoms other than H it is F–F at 2.71 Å.", "No moments survive from a start with parallel spins.", "The band gap is indirect, from the zone-boundary point k = (0.5, 0, 0) to the zone-boundary point k = (0, 0, 0.5). The least direct gap lies at Γ. Here k is in the reciprocal axes of the conventional cell.", "In our tests on crystals of molecules, so narrow a gap in r²SCAN+rVV10 was typically 25 to 40% narrower than HSE06's, which may itself be too narrow."]}, "run_times": {"relaxation_and_ground_state": ["The learned potential PET-MAD, first guess at the structure, which DFT may not use (64 atoms): 49 s on 4 vCPUs (AMD EPYC).", "r²SCAN+rVV10 single point, 3 runs (64 atoms): from 13 s to 32 s (both of those: 16 k-points, spin-polarised) on 16 vCPUs, summing to 59 s.", "r²SCAN+rVV10 relaxation, 4 runs (64 atoms): from 20 s (16 k-points, 2 steps) to 85 s (16 k-points, 15 steps) on 16 vCPUs (Intel Xeon), summing to 3.0 min.", "r²SCAN+rVV10 single point with band energies, 2 runs (64 atoms, 16 k-points): 39 s (bands at 51 k-points) and 56 s (bands at 95 k-points) on 16 vCPUs (Intel Xeon).", "r²SCAN+rVV10+SOC single point with band energies (64 atoms, 12 k-points, bands at 11 k-points): 62 s on 16 vCPUs (Intel Xeon).", "Together these used 1.8 vCPU-hours."]}}